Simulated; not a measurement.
{"property": "core-level binding energies and their shifts (XPS)", "surface": "bare Rh(111)", "species": "AlCl3 (aluminium trichloride), adsorbed whole. Its Al is bonded to 3 Rh of the surface; 2 of its Cl are each bonded to 1 Rh of the surface.", "structure_from": "r²SCAN+rVV10 in our DFT code relaxed it, after a search with a learned potential. It's the lowest structure found in which the adsorbate stays whole, but the search also met a lower product of a reaction. In that functional it lies at -2.51 eV from the clean slab and the free adsorbate.", "series": ["Core levels after adsorption of the methylaluminium chlorides on bare Rh(111), changing the number of Cl", "Core levels after adsorption of compounds of Al on bare Rh(111), changing the ligands", "Core levels after adsorption of the compounds MCl3 on bare Rh(111), changing the central atom M", "Core levels after adsorption of AlCl3 on the close-packed faces of bare metals, changing the metal"], "slab": "The slab was cut from the bulk crystal, with 4 atomic layers. The lowest 2 are held at the bulk's places. Here its cell has 64 Rh, Al and 3 Cl in all, on 0.99 nm², which makes 1.01 of the added species per nm².", "definition": "A binding energy is the energy that takes one electron out of that atom's core shell, with the other electrons relaxed and the nuclei held, as in the main line of an X-ray photoelectron spectrum (XPS). It counts from the Fermi level. For a shift from a gas, the clean face's work function is added. A shift is this line less the other, so that a positive one is a higher binding energy. Its initial-state part is the change in the depth of the shell's Kohn–Sham level without a hole, and its final-state part is the rest, which is negative where the hole is better screened. Satellites, multiplets and vibrations are left out.", "method": "Plane-wave PAW DFT in VASP 6.6.1, in r²SCAN, RPBE and PBEsol, all on that one structure, with a cutoff of 450 eV, real-space projectors, Gaussian smearing of 0.15 eV, a Γ-centred 3×3 mesh, and the Coulomb kernel cut off across the vacuum. The PAW files are Rh, Al_GW and Cl_GW. Each energy is the difference of two self-consistent total energies, with and without the hole (ΔSCF). The hole is spherical and has no spin, and the rest of the core is frozen. The runs have no spin. The electron goes to the Fermi level. Our own classical correction, for a charge and its mirror image with the calculated dipole, takes out the repulsion of the hole's periodic images. Charges are Bader's, from critic2, and count the hole's own. They're only a rough guide to a shift, since a hole makes its atom's basin swell, and the border between two atoms of one element moves easily. So a species' gain of Bader electrons overstates what the hole draws from the slab, most of all where its atom is bonded to the surface. A bond here is a distance within about 0.4 Å of the sum of two covalent radii.", "scale": "The calculation gives only differences, so each functional is made to match one measured line of each element, which no shift depends on: Al 2p3/2 at 72.7 eV from the Fermi level in aluminium (as given by Preobrajenski et al., 2021); Cl 2p3/2 at 207.39 eV in HCl gas (as given by Beach, 1985); Rh 3d5/2 at 307.2 eV from the Fermi level in rhodium (as given by the X-Ray Data Booklet).", "known_errors": "Our lab check was on faces of metals, clean and with atoms or small molecules. r²SCAN missed 19 measured shifts of the substrate's own top atoms by 0.07 eV on average, or 20% of their mean size (RPBE by 0.06 eV and PBEsol by 0.06 eV), and by 0.1 at most, and had the right sign in 15 of the 15 of 0.2 eV or more. It missed 34 binding energies by 0.20 eV on average, or 0.05% (RPBE by 0.26 eV and PBEsol by 0.27 eV), and by 0.7 at most. In a change of those from one species or surface to another it missed by 0.29 eV, or 23% of the changes' mean size. That met our own marks. It had no case like this one, with such a species on this sort of substrate, so these values' errors may be larger. The scale of Al is set in a metallic crystal, and carries over to other materials less well. On such scales r²SCAN's binding energies of gases were off from measurements by -0.1 to +0.1 eV for Sn, -1.2 to -0.3 eV for Ti, -1.1 to -0.3 eV for Cr, +0.3 to +0.4 eV for Fe and +0.2 to +0.9 eV for Co (at most 0.3%), and no other element was tested. A distance between such a line and another element's has that error too, and shifts between like compounds should be surer. On the molecules by which we chose the PAW files, r²SCAN's shifts differed on average from those of all-electron PySCF, whose whole core relaxes, by 0.15 eV for Al (6%; 6 molecules; 0.09 eV in the final-state part alone) and 0.09 eV for Cl (3%; 7 molecules; 0.03 eV in the final-state part alone). No all-electron calculation has tested the frozen core of Rh. In tests on Al, Cu or Ru, a line moved by 0.02 eV on average and 0.07 at most with the holes twice as far apart, at the same coverage (6 holes, in PBEsol); by 0.01 eV on average and 0.02 at most with a finer k-mesh (6 holes, in PBEsol); by 0.04 eV on average and 0.14 at most with a cutoff of 600 eV and exact projectors (6 holes, in r²SCAN). At the top of a tall species the holes' distance moved one by 0.11 eV. No thicker slab of a metal was tested. No shift of a surface species from a free molecule was checked against measurements, and such a one also has the error of the face's vacuum level. The lines are for this coverage, and include the field of the species in the other cells. In three PBEsol tests outside metals, a quarter of the coverage moved a line by 0.14 to 0.37 eV, or 14 to 27% of the species' change to the vacuum level. A line also depends on its structure: bonds 0.02 Å shorter moved one molecule's Hf 4f by 0.22 eV.", "substrate": {"about": "Its own lines are of a hole in a supercell of 64 atoms of the bulk crystal, at the slab's calculated lattice. The scales' crystals have lattices of their own, so even a pure metal's line can differ a little from the one that sets its scale.", "binding_energy_eV": {"Rh 3d5/2": {"r²SCAN": 307.22, "RPBE": 307.22, "PBEsol": 307.22}}, "clean_face's_work_function_eV": {"r²SCAN": 5.14, "RPBE": 4.97, "PBEsol": 5.29}, "work_function_with_the_species_in_r²SCAN_eV": 5.65}, "lines": [{"line": "Al 2p3/2", "atom": "Al1", "which_is": "Al in AlCl3, bonded to 3 Cl, and to 3 Rh of the surface", "atoms_like_it_with_itself": 1, "bond_lengths_ang": {"Cl": [2.11, 2.24, 2.24], "surface Rh": [2.44, 2.78, 2.78]}, "height_over_the_clean_face's_outermost_heavy_atom_ang": 2.2, "binding_energy_eV": {"r²SCAN": 73.59, "RPBE": 73.54, "PBEsol": 73.44}, "shifts": [{"from": "free AlCl3's Al bonded to 3 Cl", "eV": {"r²SCAN": -3.91, "RPBE": -3.88, "PBEsol": -3.68}, "initial-state_part_in_r²SCAN_eV": -1.02, "final-state_part_in_r²SCAN_eV": -2.89}], "in_r²SCAN": {"bader_charge_without_and_with_the_hole_e": [2.26, 1.84], "species'_gain_of_bader_electrons_with_the_hole": 1.18, "correction_for_the_hole's_images_already_included_eV": -0.02}}, {"line": "Cl 2p3/2", "atom": "Cl2", "which_is": "Cl in AlCl3, bonded to Al, and to Rh of the surface", "atoms_like_it_with_itself": 2, "bond_lengths_ang": {"Al": [2.24], "surface Rh": [2.43]}, "height_over_the_clean_face's_outermost_heavy_atom_ang": 2.5, "binding_energy_eV": {"r²SCAN": 198.52, "RPBE": 198.54, "PBEsol": 198.52}, "shifts": [{"from": "free AlCl3's Cl bonded to Al", "eV": {"r²SCAN": -2.77, "RPBE": -2.83, "PBEsol": -2.63}, "initial-state_part_in_r²SCAN_eV": 0.3, "final-state_part_in_r²SCAN_eV": -3.07}], "in_r²SCAN": {"bader_charge_without_and_with_the_hole_e": [-0.66, -0.07], "species'_gain_of_bader_electrons_with_the_hole": 0.53, "correction_for_the_hole's_images_already_included_eV": -0.03}}, {"line": "Cl 2p3/2", "atom": "Cl3", "which_is": "Cl in AlCl3, bonded to Al", "atoms_like_it_with_itself": 1, "bond_lengths_ang": {"Al": [2.11]}, "height_over_the_clean_face's_outermost_heavy_atom_ang": 3.7, "binding_energy_eV": {"r²SCAN": 198.12, "RPBE": 198.17, "PBEsol": 198.09}, "shifts": [{"from": "free AlCl3's Cl bonded to Al", "eV": {"r²SCAN": -3.18, "RPBE": -3.21, "PBEsol": -3.07}, "initial-state_part_in_r²SCAN_eV": -0.99, "final-state_part_in_r²SCAN_eV": -2.19}], "in_r²SCAN": {"bader_charge_without_and_with_the_hole_e": [-0.79, -0.03], "species'_gain_of_bader_electrons_with_the_hole": 0.48, "correction_for_the_hole's_images_already_included_eV": -0.14}}, {"line": "Rh 3d5/2", "atom": "Rh4", "which_is": "surface Rh bonded to 9 Rh, and to Cl and Al of the species", "atoms_like_it_with_itself": 2, "bond_lengths_ang": {"Rh": "2.66 to 2.76", "species Cl": [2.43], "species Al": [2.78]}, "height_over_the_clean_face's_outermost_heavy_atom_ang": 0.1, "binding_energy_eV": {"r²SCAN": 307.0, "RPBE": 306.98, "PBEsol": 306.98}, "shifts": [{"from": "the substrate's own line", "eV": {"r²SCAN": -0.22, "RPBE": -0.24, "PBEsol": -0.24}, "initial-state_part_in_r²SCAN_eV": -0.32, "final-state_part_in_r²SCAN_eV": 0.1}], "in_r²SCAN": {"bader_charge_without_and_with_the_hole_e": [0.0, -0.1], "correction_for_the_hole's_images_already_included_eV": 0.0}}, {"line": "Rh 3d5/2", "atom": "Rh5", "which_is": "surface Rh bonded to 9 Rh, and to Al of the species", "atoms_like_it_with_itself": 1, "bond_lengths_ang": {"Rh": "2.64 to 2.75", "species Al": [2.44]}, "height_over_the_clean_face's_outermost_heavy_atom_ang": 0.0, "binding_energy_eV": {"r²SCAN": 306.84, "RPBE": 306.82, "PBEsol": 306.8}, "shifts": [{"from": "the substrate's own line", "eV": {"r²SCAN": -0.38, "RPBE": -0.4, "PBEsol": -0.42}, "initial-state_part_in_r²SCAN_eV": -0.55, "final-state_part_in_r²SCAN_eV": 0.17}], "in_r²SCAN": {"bader_charge_without_and_with_the_hole_e": [-0.53, -0.56], "correction_for_the_hole's_images_already_included_eV": 0.0}}], "agreement_of_the_functionals": {"shifts_whose_sign_they_agree_on": 5, "shifts_whose_sign_they_disagree_on": 0, "their_mean_span": "0.13 eV, or 6% of the shifts' mean size"}, "clean_face's_top_atoms'_binding_energies_in_r²SCAN_eV": ["Rh bonded to 9 Rh, 0.0 Å deep: 306.79", "Rh bonded to 12 Rh, 2.2 Å deep: 307.41"], "structure": {"about": "In Å, with z along the outward normal. The atoms with lines are numbered, and the rest of the species and the slab's nearest atoms follow.", "cell_ang": [[10.714, 0.0, 0.0], [-5.357, 9.279, 0.0], [0.0, 0.0, 21.0]], "atoms": ["Al1 0.00 0.00 0.00", "Cl2 2.07 -0.78 0.33", "Cl3 -1.29 -0.76 1.49", "Rh4 1.77 -0.58 -2.07", "Rh5 -0.98 -0.57 -2.16", "Cl 0.31 2.19 0.33", "Rh 0.38 1.81 -2.07", "Rh 0.39 0.22 -4.27", "Rh -2.29 -2.86 -2.17", "Rh -3.63 -0.56 -2.18", "Rh -2.29 0.23 -4.34", "Rh 3.07 -2.89 -2.18", "Rh -0.94 -2.10 -4.34", "Rh 4.43 -0.55 -2.18", "Rh -2.32 1.77 -2.18", "Rh 0.38 -2.89 -2.18", "Rh 1.72 -2.09 -4.32", "Rh 3.06 0.22 -4.32", "Rh 3.09 1.78 -2.18", "Rh 4.39 -5.17 -2.18", "Rh -3.61 -5.17 -2.18"]}, "run_times": ["the ground state of a slab in VASP, in PBEsol and then RPBE and then r²SCAN (68 atoms): 2,381 s on 16 vCPUs (AMD EPYC).", "a core hole of a slab in VASP, in PBEsol and then RPBE and then r²SCAN, 5 runs (68 atoms): 2,072 to 3,657 s each on 16 vCPUs (AMD EPYC)."]}